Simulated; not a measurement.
{"formula": "UO2(OH)2", "space_group": "Cmce", "property": "one free layer's structure and bands, and the energy to peel it off the crystal", "method": {"name": "r²SCAN+rVV10, with HSE06 for the gap that is marked so", "program": "dft", "known_error": "In our tests its exfoliation energies lay within the wide scatter of measurements for three crystals and 35% under the one measurement for a fourth, the gaps of 11 monolayers were on average a fifth narrower than tunnelling spectra give on a substrate (which itself narrows them), and the ionisation energies of three dichalcogenides were within 0.15 eV of the usual values on a substrate, so that with the narrow gaps their affinities came out 0.4 to 0.6 eV too large, while wide-gap BN's ionisation energy was 1.5 eV too small. Those tests were all without HSE06."}, "notes": ["The layers touch through hydrogen atoms and may be held by hydrogen bonds, which hold none of the crystals in our tests.", "The layer's other figures leave out spin–orbit coupling.", "The shortest contact between the crystal's layers is O–H.", "The layer was relaxed with about 14 Å of vacuum between its images, keeping its symmetry, and wasn't tested for distortions or unstable vibrations. Its cell is converged to about 0.3% by its stress, with any steps made between relaxations in fixed cells.", "The space group and the ground state are the bulk crystal's, as are the sizes of the errors in the later notes, though their warnings about the method hold for the layer too.", "The remaining notes are on the crystal's structure and ground state.", "Where empty 5f levels set the gap, that in r²SCAN+rVV10 can be far narrower than a hybrid functional's, and we haven't tested it against measurement.", "With spin–orbit coupling a gap in r²SCAN+rVV10 is usually too narrow, so it needn't be nearer the real one than the gap without."], "caution": "Some of these results are doubtful; see the notes after them.", "structure": {"free_layer": {"layer_group_in_its_standard_setting": "pman", "cell": {"a": 4.287, "b": 6.888, "gamma": 90.0}, "columns": ["element", "x", "y", "height_Å"], "atoms": [["U", 0.0, 0.0, 0.0], ["U", 0.5, 0.5, 0.0], ["O", 0.0, 0.9147, -1.67], ["O", 0.5, 0.5853, -1.67], ["O", 0.0, 0.3485, -0.703], ["O", 0.5, 0.1515, -0.703], ["O", 0.0, 0.6515, 0.703], ["O", 0.5, 0.8485, 0.703], ["O", 0.0, 0.0853, 1.67], ["O", 0.5, 0.4147, 1.67], ["H", 0.0, 0.3574, -1.666], ["H", 0.5, 0.1426, -1.666], ["H", 0.0, 0.6426, 1.666], ["H", 0.5, 0.8574, 1.666]], "relaxed_in": "r²SCAN+rVV10"}, "bulk_crystal": {"cell": {"a": 4.211, "b": 10.221, "c": 6.83}, "sites": [["U", "4a", 0, 0, 0], ["O", "8f", 0, 0.0707, 0.3501], ["O", "8f", 0, 0.1618, 0.9004], ["H", "8f", 0, 0.1665, 0.3548]], "relaxed_in": "r²SCAN+rVV10", "starting_structure": "a calculated one from the Materials Project"}}, "values": {"exfoliation_energy_meV_per_Å2": 48.9, "exfoliation_energy_meV_per_atom": 100, "layer_band_gap_eV": 2.34, "layer_gap_is_direct": true, "layer_valence_top_at": "Γ", "layer_conduction_bottom_at": "Γ", "layer_band_gap_hse06_eV": 4.19, "layer_band_gap_with_spin_orbit_eV": 2.07, "layer_ionisation_energy_eV": 7.13, "layer_electron_affinity_eV": 4.8, "layer_magnetic_order": "none", "layer_thickness_between_outermost_nuclei_Å": 3.34, "layer_strain_when_freed_percent": {"least": 0.9, "greatest": 1.8}, "layer_spacing_in_the_crystal_Å": 5.11, "shortest_contact_between_layers_Å": 1.78}, "ground_state": {"method": "r²SCAN+rVV10", "program": "dft", "energy_above_hull_meV_per_atom": 0, "magnetic_order": "none"}, "notes_on_the_results": {"notes": ["Where the edges lie is less sure than the gap, since other valleys may come close.", "In HSE06, by the DFT code, at the same positions and without spin–orbit coupling, the layer's gap is 4.19 eV, direct or nearly so. Spin–orbit coupling, which is left out, may narrow this gap, as it does those of UO₃'s forms by 0.4 to 1.0 eV (Wei et al., 2025). Without it, HSE06's gaps for four of those are 0.3 to 1.3 eV wider than the measured ones. A uranyl group also absorbs light from about 2.5 eV (Skrodzki et al., 2018, Sci. Rep. 8, 11629), by an excitation within the group, which a band gap leaves out. The crystal's gap in HSE06 is 3.91 eV.", "In the DFT code's r²SCAN+rVV10, the layer's gap is 2.07 eV with spin–orbit coupling and 2.34 eV without."]}, "run_times": {"this_property": ["r²SCAN+rVV10 single point, 19 runs (14 atoms): from 17 s (144 k-points) to 41 s (18 k-points) on 4 vCPUs (AMD EPYC), summing to 9.2 min.", "r²SCAN+rVV10 relaxation in a fixed cell, 9 runs (14 atoms): from 22 s (24 k-points, cell with vacuum, 3 steps) to 52 s (24 k-points, cell with vacuum, 7 steps) on 16 vCPUs (AMD EPYC), summing to 5.9 min.", "r²SCAN+rVV10 single point with band energies, 2 runs (14 atoms, bands at 42 k-points, cell with vacuum): 13 s (20 k-points) and 16 s (24 k-points) on 16 vCPUs (AMD EPYC).", "r²SCAN+rVV10 single point with band energies, 2 runs (14 atoms, bands at 8 k-points, cell with vacuum): 36 s (20 k-points) and 40 s (24 k-points) on 4 vCPUs (AMD EPYC).", "HSE06 single point with band energies (14 atoms, 24 k-points, bands at 3 k-points, cell with vacuum): 2.0 min on 32 vCPUs (AMD EPYC).", "HSE06 single point with band energies (14 atoms, 108 k-points, bands at 2 k-points): 50 s on 16 vCPUs (AMD EPYC).", "r²SCAN+rVV10+SOC single point with band energies, 2 runs (14 atoms, 18 k-points): 52 s (bands at 13 k-points) and 3.6 min (with a search for the band edges over many further k-points) on 16 vCPUs (AMD EPYC).", "Together these used 4.9 vCPU-hours."]}}